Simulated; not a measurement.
{"formula": "Tl2S", "space_group": "R3", "property": "the gap in a hybrid whose share of exact exchange follows the crystal's screening", "method": {"name": "a dielectric-dependent hybrid, starting from the crystal as relaxed in r²SCAN+rVV10", "program": "dft", "run_in": "DD-r²SCANH with spin–orbit coupling", "in_general": "DD-r²SCANH is r²SCAN with a share 1/ε∞ of exact exchange at every range. Elements beyond Ni bring spin–orbit coupling, except beside some lanthanides. Zero-point motion, narrowing wide gaps by up to 1 eV, is omitted. Allowing for both, over 39 solids (Riemelmoser et al., 2026, Nat. Commun. 17, 8323) its mean error was 0.1 eV for gaps under 4.5 eV and 0.4 above. HSE06 rivals it only below 2 eV. The DFT code gives the permittivity and the levels, and our own scripts find the band edges among them.", "caveats": ["This hybrid has no fitted number, but its authors chose r²SCAN as its base by agreement with measured band gaps, and this crystal may have been among those compared."]}, "values": {"band_gap_by_DD-r²SCANH_in_eV": 1.35, "excess_of_the_least_direct_gap_over_the_band_gap_by_DD-r²SCANH_in_eV": 0.13, "electronic_permittivity_by_r²SCAN": 11.91}, "structure": {"cell": {"a": 12.185, "c": 18.175}, "sites": [["Tl", "9b", 0.0758, 0.8754, 0], ["Tl", "9b", 0.0918, 0.5611, 0.9788], ["Tl", "9b", 0.0926, 0.5666, 0.3093], ["Tl", "9b", 0.197, 0.4231, 0.8488], ["Tl", "9b", 0.202, 0.0775, 0.8268], ["Tl", "9b", 0.2041, 0.0809, 0.4933], ["S", "3a", 0, 0, 0.1147], ["S", "3a", 0, 0, 0.3818], ["S", "3a", 0, 0, 0.7142], ["S", "9b", 0.0021, 0.6601, 0.1021], ["S", "9b", 0.0074, 0.3413, 0.7239]], "relaxed_in": "r²SCAN+rVV10", "starting_structure": "a measured one from the Crystallography Open Database"}, "notes_on_the_results": {"notes": ["The DFT code calculated the crystal as relaxed in r²SCAN+rVV10, with no atom moved, in the dielectric-dependent hybrid DD-r²SCANH, which here is r²SCAN with 8.4% exact exchange at every range.", "That share is the inverse of the electronic permittivity, which by perturbation theory in r²SCAN is 11.9, the mean of the principal values 11.7, 11.7 and 12.3.", "Band gap in DD-r²SCANH, with spin–orbit coupling: 1.35 eV, indirect, from Γ to a point near k = (0.38, 0.15, 0.54). The least direct gap is 1.48 eV, at a point near k = (0.12, 0.16, 0.35). Without the coupling the band gap is 1.50 eV. The change that the coupling makes was found on a coarser k-mesh. Here k is in the reciprocal axes of the conventional cell."]}, "run_times": {"this_calculation": ["r²SCAN DFPT permittivity and Born charges with their ground state (27 atoms, 32 k-points, further k-points of its own for the field's response): 2.0 min on 16 vCPUs (AMD EPYC).", "r²SCAN-based global hybrid single point with band energies (27 atoms, 3×3×3 k-mesh, bands at 4 k-points): 2.9 min on 32 vCPUs (AMD EPYC).", "r²SCAN-based global hybrid single point with band energies (27 atoms, 9 k-points, bands at 4 k-points): 3.3 min on 16 vCPUs (AMD EPYC).", "r²SCAN+SOC single point with band energies (27 atoms, 3×3×3 k-mesh, with a search for the band edges over many further k-points): 25 s on 16 vCPUs (AMD EPYC).", "r²SCAN-based global hybrid+SOC single point with band energies (27 atoms, 9 k-points, bands at 3 k-points): 36 min on 8 vCPUs (AMD EPYC).", "Together these used 7.8 vCPU-hours."]}}